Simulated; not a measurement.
{"material": "amorphous Ge₃₈Se₃₄Te₂₈", "family": "selector and phase-change alloys", "design": {"base": "Te", "second": "Se", "second_percent": 34, "third": "Ge", "third_percent": 38, "fourth": null, "fourth_percent": 0}, "nominal_atomic_percent": {"Ge": 38.0, "Se": 34.0, "Te": 28.0}, "method": "One cell of this glass, which learned potentials quenched from the melt and DFT then relaxed. One cell's values scatter about the glass's. The melts were cooled under a load, which was chosen to bring six trial glasses near their measured densities. So fast a quench leaves more disorder than a real glass has, and the composition may really crystallise or unmix. VASP then calculated the cells in r²SCAN+rVV10 at one k-point, without spin. A cell counts as relaxed if no force is over 0.15 eV/Å. A learned potential proposes how the ions follow a strain or a field, and directions in which it slides are pinned. That can leave one cell's modulus a fifth too high. The moduli are Voigt's averages, an upper bound. Neighbours are counted within 0.4 Å of the sum of their covalent radii but not across four-membered rings, and their means are over the atoms. The mean bond length averages each kind of bond's median. The formation energy is from the elements' crystals and molecules, whose runs had their own cutoff and k-meshes, with no correction. The electrons' responses are plain r²SCAN's. The spectrum is of independent electrons on a finer mesh, with the empty bands raised by HSE06's shift. Tauc's line is fitted where α is 100,000 to 400,000 per cm. The index is at 1550 nm, from that spectrum alone. The index leaves out the defects' absorption, below the Tauc gap or under 0.25 eV in r²SCAN. A nearly gapless cell's index can be a fifth from the others'.", "check_against_measurements": {"summary": "Against measurements on chalcogenide films and glasses, this method's mean error, and its root-mean-square error in a change, were: density 3% low and 4% (32 cases, and 1 with no value); Young's modulus 14% low and 20% (32 cases); index 7% high and 11% (18 cases); dielectric constant κ 4% high and 24% (8 cases, and 2 with no value); Tauc gap 22% low and 29% (27 cases). Over amorphous materials of all sorts, they were 1% high and 2% for 50 bond lengths, and 1% high and 13% for 53 coordination numbers. Between like materials the Tauc gap did no better than predicting no change. There were too few cases to judge dielectric constant κ. No formation energy or thermal conductivity was compared.", "properties": {"density": {"bar": "met", "least_change_taken_as_resolved": "10%"}, "Young's modulus": {"bar": "missed, with an error in a change of 20%, against a bar of 13% and 44% for predicting no change", "least_change_taken_as_resolved": "22%"}, "refractive index": {"bar": "missed, with an error in a change of 11%, against a bar of 3.5% and 22% for predicting no change", "least_change_taken_as_resolved": "13%"}, "mean bond length": {"bar": "missed, with an error in a change of 2.7% among films, against a bar of 2% and 22% for predicting no change", "least_change_taken_as_resolved": "4%"}, "mean coordination number": {"bar": "missed, with an error in a change of 13% (15% among films), against a bar of 10% and 69% for predicting no change", "least_change_taken_as_resolved": "17%"}}, "failed": {"Tauc gap, between like materials": "an error in a change of 29%, against a bar of 9% and 24% for predicting no change"}}, "atoms_in_the_cell": {"Ge": 38, "Se": 34, "Te": 28}, "density_g_per_cm3": 4.863, "youngs_modulus_gpa": 21.931, "mean_coordination": 2.72, "mean_bond_length_angstrom": 2.518, "formation_energy_ev_per_atom": -0.082, "bulk_modulus_gpa": 17.951, "shear_modulus_gpa": 8.458, "failures": [], "structure_from_the_learned_potential": {"cubic_cell_side_angstrom": 14.5, "positions_angstrom": {"Ge": [[11.919, 2.937, 10.076], [3.667, 2.235, 12.746], [1.305, 13.466, 4.034], [3.627, 9.234, 0.787], [7.037, 7.581, 9.049], [7.428, 2.439, 12.19], [5.918, 10.493, 11.779], [1.486, 4.512, 10.61], [9.1, 8.39, 11.512], [2.261, 14.319, 1.045], [0.64, 13.017, 6.425], [3.334, 5.867, 8.065], [14.305, 2.563, 13.029], [8.631, 8.557, 5.378], [7.31, 0.288, 6.042], [10.229, 4.179, 1.883], [8.359, 11.787, 4.548], [10.297, 7.156, 8.485], [8.308, 13.541, 12.386], [1.236, 6.515, 5.319], [11.311, 13.715, 5.714], [5.936, 9.143, 3.631], [5.349, 3.403, 10.03], [9.817, 2.629, 4.576], [10.492, 14.244, 11.292], [11.841, 10.399, 4.159], [10.8, 4.301, 11.853], [3.606, 0.558, 6.101], [13.793, 5.766, 8.181], [0.528, 8.168, 3.328], [4.349, 11.782, 8.114], [3.062, 2.732, 3.192], [13.914, 13.514, 12.556], [8.86, 7.72, 2.801], [1.619, 11.719, 10.145], [1.414, 8.26, 9.632], [11.181, 11.263, 12.814], [4.929, 5.875, 1.968]], "Se": [[1.461, 0.121, 13.234], [8.879, 9.354, 9.35], [12.058, 0.498, 12.947], [11.003, 12.037, 10.586], [3.974, 2.79, 5.375], [4.988, 7.371, 0.149], [3.659, 13.413, 4.411], [1.322, 9.824, 11.527], [6.139, 6.766, 3.88], [14.189, 10.24, 4.399], [3.344, 2.233, 10.143], [7.02, 13.844, 3.91], [14.188, 2.356, 10.476], [5.488, 4.803, 8.101], [9.571, 2.692, 13.165], [1.57, 0.516, 7.359], [7.158, 12.264, 10.744], [10.385, 4.894, 4.174], [5.704, 4.133, 12.372], [12.88, 12.671, 7.162], [8.319, 6.694, 6.97], [7.593, 9.767, 2.08], [3.229, 6.525, 10.351], [10.643, 1.048, 9.314], [5.445, 0.18, 7.578], [14.31, 13.259, 10.235], [6.69, 0.525, 13.37], [6.588, 10.025, 5.784], [13.343, 11.577, 13.789], [3.324, 7.498, 6.39], [7.303, 8.89, 12.923], [7.415, 2.204, 9.832], [3.824, 9.984, 3.085], [3.654, 12.867, 10.258]], "Te": [[6.516, 3.863, 1.536], [11.183, 12.779, 3.305], [13.732, 7.795, 6.676], [12.832, 6.978, 2.378], [8.869, 5.88, 10.69], [12.02, 1.644, 5.57], [1.983, 4.27, 13.335], [11.37, 8.697, 12.665], [4.684, 1.728, 1.446], [11.223, 9.167, 1.959], [4.905, 9.467, 9.566], [11.638, 4.355, 7.882], [9.21, 1.758, 2.209], [9.029, 5.988, 0.486], [1.64, 10.824, 7.611], [1.138, 8.452, 0.726], [13.892, 6.586, 10.632], [2.483, 5.192, 2.585], [7.856, 2.793, 6.204], [10.665, 9.878, 6.456], [12.787, 5.061, 13.411], [9.06, 13.091, 7.07], [0.791, 1.414, 2.953], [4.386, 11.29, 13.779], [9.294, 12.203, 14.36], [1.33, 4.214, 7.549], [0.994, 12.13, 1.872], [12.659, 3.489, 1.205]]}}, "structure_relaxed_by_dft": {"cubic_cell_side_angstrom": 14.549, "positions_angstrom": {"Ge": [[11.663, 3.029, 10.529], [3.715, 2.221, 12.652], [1.38, 13.434, 4.111], [3.693, 9.147, 0.909], [6.972, 7.968, 8.397], [7.467, 2.463, 12.244], [5.857, 10.653, 12.069], [1.342, 4.304, 10.444], [8.847, 8.631, 11.201], [2.143, 14.392, 1.026], [0.759, 12.947, 6.484], [3.267, 5.764, 7.951], [14.276, 2.499, 12.992], [8.966, 8.783, 5.305], [7.428, 0.291, 6.007], [10.69, 4.207, 2.015], [8.486, 11.91, 4.398], [10.364, 7.07, 8.539], [8.304, 13.631, 12.504], [1.112, 6.392, 5.262], [11.52, 13.873, 5.813], [5.953, 9.132, 3.747], [5.408, 3.39, 9.943], [10.132, 2.673, 4.727], [10.442, 14.273, 11.32], [12.071, 10.714, 4.169], [10.282, 5.069, 12.667], [3.741, 0.415, 6.175], [13.637, 5.59, 8.06], [0.406, 8.06, 3.202], [4.356, 11.575, 8.471], [3.116, 2.62, 3.256], [13.845, 13.409, 12.599], [8.953, 8.147, 2.777], [1.479, 11.624, 10.19], [1.289, 8.163, 9.621], [11.107, 11.176, 12.855], [5.072, 5.817, 2.079]], "Se": [[1.356, 14.466, 13.258], [8.655, 9.738, 9.119], [12.024, 0.379, 13.015], [10.88, 12.017, 10.668], [4.063, 2.656, 5.426], [5.16, 7.354, 0.269], [3.741, 13.363, 4.438], [1.178, 9.703, 11.538], [6.273, 6.765, 3.967], [14.374, 10.179, 4.361], [3.391, 2.222, 10.046], [7.078, 13.908, 3.87], [14.1, 2.343, 10.47], [5.5, 4.793, 8.018], [9.573, 2.736, 13.216], [1.728, 0.352, 7.464], [6.961, 12.447, 10.942], [10.754, 4.933, 4.288], [5.673, 4.116, 12.312], [13.042, 12.624, 7.177], [8.728, 6.794, 6.635], [7.418, 10.033, 2.149], [3.128, 6.469, 10.211], [10.715, 0.994, 9.374], [5.617, 0.07, 7.597], [14.208, 13.167, 10.269], [6.726, 0.59, 13.502], [6.83, 10.099, 5.819], [13.3, 11.451, 13.812], [3.186, 7.438, 6.313], [7.461, 9.191, 13.029], [7.485, 2.202, 9.871], [3.75, 9.782, 3.254], [3.458, 12.853, 10.413]], "Te": [[6.551, 3.715, 1.729], [11.604, 13.163, 3.34], [13.556, 7.625, 6.551], [12.654, 7.24, 2.06], [8.278, 6.259, 10.254], [12.224, 1.756, 6.011], [1.954, 4.187, 13.189], [11.18, 8.619, 12.406], [4.601, 1.659, 1.358], [11.162, 9.666, 1.966], [4.86, 9.363, 10.059], [11.289, 4.432, 8.075], [9.805, 1.755, 2.307], [9.429, 5.925, 0.536], [1.627, 10.67, 7.646], [1.206, 8.421, 0.669], [13.884, 6.423, 10.529], [2.634, 5.115, 2.723], [7.936, 2.819, 6.063], [10.898, 10.109, 6.459], [12.936, 5.021, 13.361], [9.2, 13.089, 6.959], [0.782, 1.347, 3.096], [4.335, 11.343, 14.114], [9.343, 12.28, 14.464], [1.209, 4.066, 7.41], [1.031, 12.14, 1.931], [13.265, 4.186, 1.462]]}}, "run_times": ["melt and quench on a learned NEP in LAMMPS, and an anneal on PET-MAD-S 1.6, 6 runs (100 atoms): 947 to 1,739 s each on 4 vCPUs (AMD EPYC).", "r²SCAN+rVV10 relaxation in VASP, 6 runs (100 atoms): 485 to 1,305 s each on 16 vCPUs (AMD EPYC, Intel Xeon).", "r²SCAN response to a field in VASP, 4 runs (100 atoms): 1,260 to 3,205 s each on 16 vCPUs (AMD EPYC, Intel Xeon).", "r²SCAN+rVV10 force constants in VASP, 4 runs (100 atoms): 527 to 1,387 s each on 16 vCPUs (AMD EPYC).", "r²SCAN+rVV10 elastic constants in VASP, 6 runs (100 atoms): 683 to 1,441 s each on 16 vCPUs (AMD EPYC, Intel Xeon).", "HSE06 levels in VASP, 4 runs (100 atoms): 238 to 276 s each on 16 vCPUs (AMD EPYC).", "r²SCAN optical spectrum in VASP, 4 runs (100 atoms): 355 to 691 s each on 16 vCPUs (AMD EPYC, Intel Xeon)."]}